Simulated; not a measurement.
{"formula": "MnSbSe2Br", "space_group": "Pnma", "property": "electric field gradients and quadrupole couplings", "method": {"name": "r²SCAN+rVV10", "program": "dft", "known_error": "In our tests on 74 crystals, none a known magnet or with a U, 83 quadrupole couplings lay typically 10% from the measured ones, but small ones can be far off, and in four salts with nearly degenerate d orbitals Fe's Mössbauer splittings were mostly 1.6 to 3 times too large."}, "notes": ["The gradients are for atoms at rest. Vzz is the tensor's principal value of largest size. A coupling is the size of eQVzz/h, for the isotope's tabulated quadrupole moment Q (Stone, IAEA, INDC(NDS)-0833, 2021). A site's number counts its element's sites in the structure's order.", "Spin–orbit coupling is left out, which can move the gradients at and beside Sb. In our tests it moved some heavy elements' by next to nothing, and Bi's in Bi₂Se₃ by over half.", "The gradients are those of the magnetic state, whose order, uneven filling of the orbitals or slight distortion can give a site a gradient or an asymmetry that the structure's symmetry forbids. Where it makes a site's atoms differ, the largest is given. An NQR line leaves out the hyperfine field of that order, which would split it.", "The remaining notes are on the crystal's structure and ground state.", "Without a U, the gap in r²SCAN+rVV10 of a compound with moments on an open d shell can be several times too narrow.", "r²SCAN+rVV10 can choose the wrong magnetic order, or give one to a crystal that really has none."], "values": {"sites": {"Mn": {"Vzz_1e21_V_per_m2": -1.45, "asymmetry": 0.77, "isotope": "55Mn", "quadrupole_coupling_size_MHz": 11.6, "highest_NQR_line_MHz": 3.18}, "Sb": {"Vzz_1e21_V_per_m2": -17.6, "asymmetry": 0.06, "isotope": "121Sb", "quadrupole_coupling_size_MHz": 231, "highest_NQR_line_MHz": 69.1}, "Se1": {"Vzz_1e21_V_per_m2": 21.2, "asymmetry": 0.28}, "Se2": {"Vzz_1e21_V_per_m2": -18.9, "asymmetry": 0.13}, "Br": {"Vzz_1e21_V_per_m2": -13.5, "asymmetry": 0.37, "Vzz_axis": "at 82° to its shortest bond (to Mn)", "isotope": "79Br", "quadrupole_coupling_size_MHz": 101, "highest_NQR_line_MHz": 51.4}}}, "structure": {"cell": {"a": 9.896, "b": 3.964, "c": 12.817}, "sites": [["Mn", "4c", 0.0032, 0.25, 0.2359], ["Sb", "4c", 0.3124, 0.25, 0.9621], ["Se", "4c", 0.0558, 0.25, 0.6168], ["Se", "4c", 0.2463, 0.25, 0.3219], ["Br", "4c", 0.4338, 0.25, 0.6108]], "relaxed_in": "r²SCAN+rVV10", "starting_structure": "a measured one from the Crystallography Open Database"}, "ground_state": {"method": "r²SCAN+rVV10", "program": "dft", "energy_above_hull_meV_per_atom": 0, "magnetic_order": "antiferromagnetic"}, "notes_on_the_results": {"notes": ["By Löwdin's projections, Br's p orbital along the axis of Vzz holds 1.92 electrons, and the two across it 1.83 each on average. These counts move charge from anions to cations, so they compare only between sites with like neighbours, and to about 0.03 electron. In our tests an imbalance of under 0.2 electron followed the gradient poorly."]}, "run_times": {"this_property": ["r²SCAN+rVV10 single point with electric field gradients (40 atoms, 54 k-points, spin-polarised): 2.1 min on 16 vCPUs (AMD EPYC).", "r²SCAN+rVV10 single point (40 atoms, 54 k-points, spin-polarised): 2.9 min on 16 vCPUs (AMD EPYC).", "Together these used 80 vCPU-minutes."]}}